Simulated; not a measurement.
{"formula": "CsTa3O6(SeO3)2", "space_group": "P-3m1", "property": "relaxed structure and ground state", "method": {"name": "rVV10", "program": "VASP 6.6.1", "in_general": "The crystal is relaxed with density functional theory in VASP, a plane-wave PAW code, using rVV10, a nonlocal van der Waals functional, with spin. DFT starts from a learned potential's guess (PET-MAD or PET-OMat) where that lies near the starting structure, and from the starting structure too where the guess goes far. A few collinear magnetic orders are tried wherever a moment survives, and the relaxation keeps the starting symmetry unless such an order lowers it. All this is at 0 K, for perfectly ordered crystals, without zero-point energy, spin–orbit coupling or a Hubbard U. VASP gives the energies, forces and stresses, and our own optimiser moves the atoms and the cell, with the stress corrected for the finite cutoff."}, "structure": {"cell": {"a": 5.626, "c": 10.431}, "sites": [["Cs", "1a", 0, 0, 0], ["Ta", "1b", 0, 0, 0.5], ["Ta", "2d", "1/3", "2/3", 0.2943], ["Se", "2d", "1/3", "2/3", 0.7573], ["O", "6i", 0.1658, 0.8342, 0.3884], ["O", "6i", 0.4939, 0.5061, 0.8346]], "relaxed_in": "rVV10", "starting_structure": "a measured one from the Crystallography Open Database", "before_relaxation": {"space_group": "P-3m1", "cell": {"a": 5.515, "c": 10.571}, "sites": [["Cs", "1a", 0, 0, 0], ["Ta", "1b", 0, 0, 0.5], ["Ta", "2d", "1/3", "2/3", 0.3004], ["Se", "2d", "1/3", "2/3", 0.7527], ["O", "6i", 0.166, 0.834, 0.3913], ["O", "6i", 0.4934, 0.5066, 0.8253]]}}, "values": {"volume_Å3_per_atom": 15.88, "density_g_per_cm3": 5.96, "formation_energy_eV_per_atom": -2.285, "band_gap_eV": 2.55, "least_direct_gap_eV": 2.55, "magnetic_order": "none"}, "measured": ["Measured at an unlisted temperature: a = 5.515 Å and c = 10.571 Å (Cao et al., Inorganic Chemistry, 2015; COD 4343180). The relaxed volume is 2.7% larger. In the measured cell, the relaxed fractional coordinates put every atom within 0.10 Å of its measured place."], "notes_on_the_results": {"notes": ["Relaxed CsTa₃O₆(SeO₃)₂: space group P-3m1, 18 atoms in the primitive cell, 15.88 Å³ per atom, 5.96 g/cm³", "Neighbours: Cs has 12 O at 3.30 Å. Ta1 has 6 O at 1.99 Å [TaO₆ octahedron]. Ta2 has 6 O (3 at 1.91 and 3 at 2.15 Å) [TaO₆ octahedron, uneven bonds, angles 85 to 96°]. Se has 3 O at 1.76 Å [SeO₃ trigonal pyramid]. O1 has 2 Ta at 1.91 and 1.99 Å (175° apart). O2 has 1 Se at 1.76 Å, 1 Ta at 2.15 Å (Se–O–Ta 114°) and 2 Cs at 3.30 Å. The shortest Ta–Ta distance is 3.89 Å.", "Formation energy: −2.285 eV per atom, from bcc Cs (space group Im-3m), bcc Ta (space group Im-3m), trigonal Se (space group P3_121) and O₂ molecules.", "Magnetism: no moments survive from a start with parallel spins.", "Band gap (rVV10): 2.55 eV, direct, at Γ."]}, "run_times": {"this_calculation": ["VASP, rVV10 single point, 2 runs (18 atoms): 70 s (36 k-points, spin-polarised, light settings) and 77 s (81 k-points) on 32 vCPUs (Intel Xeon).", "The learned potential PET-OMat, finite-difference Hessian to precondition DFT's relaxation (18 atoms): 8 s on 4 vCPUs (Intel Xeon).", "VASP, rVV10 relaxation (18 atoms, 36 k-points, 4 steps): 4.2 min on 32 vCPUs (Intel Xeon).", "VASP, rVV10 single point with band energies (18 atoms, 36 k-points, bands at 54 k-points): 1.9 min on 32 vCPUs (Intel Xeon).", "Together these used 4.5 vCPU-hours."]}}